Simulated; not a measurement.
{"formula": "Tl3Sc2InSe6", "space_group": "C2/m", "property": "relaxed structure and formation energy", "method": {"name": "r²SCAN+rVV10", "program": "our DFT code"}, "notes": ["A learned potential took the relaxation's first steps, and DFT finished it. No distortion of lower symmetry was looked for, except any that an order of spins or orbitals brings, so the crystal may be unstable against one.", "The values with spin–orbit coupling rest on a further run, with no atom moved. All the others leave it out. In our tests on six compounds, our DFT code and VASP differed by 0.01 eV per atom on average in the coupling's effect on the formation energy.", "The hull is built from a list of measured and predicted phases of these elements, in the same method. Most of those were relaxed by a learned potential and then loosely by DFT, which in a few left the potential's cell as it was.", "In our tests the cohesive energies of 22 transition metals missed by 0.4 eV per atom on average, and a compound carries its elements' errors in proportion.", "Without spin–orbit coupling, which lowers free atoms of Tl, Pb, Bi and Po, the cohesive energy is too high.", "A label such as Tl1 counts that element's sites, in the structure's order.", "The formation energy is relative to hcp Tl, hcp Sc (ferromagnetic in r²SCAN+rVV10, unlike the real metal; the moments lower that metal by about 40 meV per Sc atom), fcc In and trigonal Se.", "Our list of phases has no other structure of this formula, so none was compared.", "Its two gaps alone don't show whether spin–orbit coupling has inverted the bands."], "caution": "Some of these results are doubtful; see the notes after them.", "values": {"formation_energy_eV_per_atom": -1.167, "energy_above_hull_meV_per_atom": 27, "cohesive_energy_eV_per_atom": 4.03, "band_gap_eV": 0.17, "gap_is_direct": false, "least_direct_gap_eV": 0.48, "density_g_per_cm3": 6.84, "volume_Å3_per_atom": 26.13, "magnetic_order": "none", "formation_energy_with_spin_orbit_eV_per_atom": -1.13, "band_gap_with_spin_orbit_eV": 0.1, "least_direct_gap_with_spin_orbit_eV": 0.41, "dimensions_of_bonding": 3, "is_polar": false, "nearest_neighbours_Å": {"Sc–Se": 2.73, "In–Se": 2.77, "Tl–Se": 3.24}, "neighbours": {"Tl1": "6 Se (2 at 3.24 and 4 at 3.27 Å)", "Tl2": "6 Se (2 at 3.25 and 4 at 3.27 Å)", "Sc": "6 Se at 2.73 Å [ScSe₆ octahedron]", "In": "6 Se at 2.77 Å [InSe₆ octahedron]", "Se1": "2 Sc at 2.73 Å, 1 In at 2.77 Å and 3 Tl (1 at 3.24 and 2 at 3.27 Å)", "Se2": "2 Sc at 2.73 Å, 1 In at 2.77 Å and 3 Tl (1 at 3.25 and 2 at 3.27 Å)"}, "shortest_distances_of_other_pairs_Å": {"Tl–Tl": 3.95, "Sc–Sc": 3.96, "Sc–In": 3.96}, "lowest_mixture_of_other_formulas": [{"formula": "TlScSe2", "space_group": "R-3m", "share_of_atoms": 0.667, "formation_energy_eV_per_atom": -1.457, "structure_is_from": "the Materials Project"}, {"formula": "TlInSe2", "space_group": "I4/mcm", "share_of_atoms": 0.333, "formation_energy_eV_per_atom": -0.666, "structure_is_from": "the Materials Project"}], "energy_above_that_mixture_meV_per_atom": 27}, "structure": {"cell": {"a": 6.867, "b": 11.894, "c": 8.011, "beta": 106.58}, "sites": [["Tl", "2a", 0, 0, 0], ["Tl", "4g", 0, 0.3338, 0], ["Sc", "4h", 0, 0.1668, 0.5], ["In", "2d", 0, 0.5, 0.5], ["Se", "4i", 0.2282, 0, 0.6969], ["Se", "8j", 0.2344, 0.3313, 0.6971]], "relaxed_in": "r²SCAN+rVV10", "before_relaxation": {"source": "a calculated one from the Alexandria database", "space_group": "C2/m", "cell": {"a": 6.969, "b": 12.07, "c": 8.075, "beta": 106.7}, "sites": [["Tl", "2a", 0, 0, 0], ["Tl", "4g", 0, 0.3341, 0], ["Sc", "4h", 0, 0.1669, 0.5], ["In", "2d", 0, 0.5, 0.5], ["Se", "4i", 0.2264, 0, 0.6956], ["Se", "8j", 0.2349, 0.3306, 0.6963]]}}, "notes_on_the_results": {"notes": ["With a gap as narrow as this crystal's, r²SCAN+rVV10 can put the wrong valley lowest, as it does in Ge.", "Through its 6 Se, each Tl shares edges with 6 Tl, 4 Sc and 2 In, and corners with 4 Sc and 2 In. Through its 6 Se, Sc shares edges with 6 Tl, 3 Sc and 3 In, and corners with 6 Tl. Through its 6 Se, In shares edges with 6 Tl and 6 Sc, and corners with 6 Tl.", "No moments survive from a start with parallel spins.", "The band gap is indirect, from the zone-boundary point k = (0, 0, 0.5) to a point near k = (0.33, 1, −0.41). The least direct gap lies at the zone-boundary point k = (0, 0, 0.5). Here k is in the reciprocal axes of the conventional cell.", "In r²SCAN+rVV10, a gap as narrow as this crystal's is often half the real one, or less."], "on_the_method": {"known_error": "On compounds with a large volume per atom in our tests, it missed measured formation enthalpies by 0.06 eV per atom and volumes by 1.7% on average. Its competing phases and elements may have used any of our builds. Put on one zero, their energies agreed within 0.13 meV per atom in nine of ten, but about one magnetic run in fifty ended in another state."}}, "run_times": {"relaxation_and_ground_state": ["The learned potential PET-MAD, first guess at the structure, which DFT may not use (12 atoms): 11 s on 4 vCPUs (AMD EPYC).", "Our DFT code, r²SCAN+rVV10 single point, 4 runs (12 atoms): from 10 s (45 k-points, light settings) to 20 s (30 k-points, spin-polarised) on 4 vCPUs (Intel Xeon), summing to 65 s.", "Our DFT code, r²SCAN+rVV10 single point (12 atoms, 192 k-points): 9 s on 16 vCPUs (Intel Xeon).", "Our DFT code, r²SCAN+rVV10 relaxation, 2 runs (12 atoms): 12 s (80 k-points, 5 steps) and 13 s (180 k-points, 2 steps) on 16 vCPUs (Intel Xeon).", "Our DFT code, r²SCAN+rVV10 single point with band energies, 3 runs (12 atoms, 80 k-points): from 6 s (bands at 10 k-points) to 11 s (bands at 24 k-points) on 16 vCPUs (Intel Xeon), summing to 28 s.", "Our DFT code, r²SCAN+rVV10+SOC single point with band energies, 2 runs (12 atoms, 45 k-points): 20 s (bands at 13 k-points) and 25 s (with a search for the band edges over many further k-points) on 16 vCPUs (Intel Xeon).", "Together these used 34 vCPU-minutes."]}}